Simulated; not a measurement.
{"formula": "CaMn2SnO6", "space_group": "R3", "property": "effective masses", "method": {"name": "r²SCAN+U without spin–orbit coupling or phonons, as the bare bands' conductivity masses, averaged over each edge's carriers at 300 K", "program": "The DFT code and BoltzTraP2 26.3.1", "known_error": "We have no test on magnets, whose masses depend strongly on the functional and the U."}, "notes": ["A carrier's mass is the harmonic mean over directions.", "The distance to the next band is the least at one k-point, among the states within 0.1 eV of the edge.", "A density-of-states mass is that of one band with both spins which would hold as many carriers.", "The moments are held in their order, which a real crystal may have lost at 300 K. Another order, even of nearly the same energy, can halve or double a heavy mass.", "These masses can depend strongly on the U, and with the same U two codes differed by a quarter in one of our tests. Real carriers in such a crystal may hop as small polarons, which are left out.", "Coordinates of k are in the reciprocal axes of the conventional cell.", "The remaining notes are on the crystal's structure and ground state.", "In our tests on oxides, the gap in r²SCAN with a U missed measured ones by 0.5 eV on average, and was about as often too wide as too narrow.", "r²SCAN+U can choose the wrong magnetic order, or give one to a crystal that really has none."], "caution": "Some of these results are doubtful; see the notes after them.", "values": {"electron_mass_mₑ": 2.0, "electron_masses_by_direction_mₑ": {"in the ab plane": 2.4, "along c": 1.5}, "electron_density_of_states_mass_mₑ": 3.6, "effective_density_of_conduction_states_at_300_K_per_cm3": 1.7e+20, "conduction_bottom_at": "zone-boundary point k = (0, 0.5, 1)", "distance_to_the_next_conduction_band_of_its_spin_eV": 0.57, "distance_to_the_conduction_bottom_of_the_other_spin_eV": 1.18, "hole_mass_mₑ": 1.1, "hole_masses_by_direction_mₑ": {"in the ab plane": 1.1, "along c": 1.1}, "hole_density_of_states_mass_mₑ": 2.0, "effective_density_of_valence_states_at_300_K_per_cm3": 7.1e+19, "valence_top_at": "zone-boundary point k = (0.5, 0, 0.5)", "distance_to_the_next_valence_band_of_its_spin_eV": 0.24, "distance_to_the_valence_top_of_the_other_spin_eV": 1.82}, "structure": {"cell": {"a": 5.279, "c": 14.462}, "sites": [["Ca", "3a", 0, 0, 0], ["Mn", "3a", 0, 0, 0.213], ["Mn", "3a", 0, 0, 0.7265], ["Sn", "3a", 0, 0, 0.5197], ["O", "9b", 0.0372, 0.365, 0.7952], ["O", "9b", 0.0766, 0.7392, 0.2825]], "relaxed_in": "r²SCAN+U (U = 1.7 eV on Mn)", "starting_structure": "a calculated one from the Alexandria database"}, "ground_state": {"method": "r²SCAN+U", "program": "dft", "energy_above_hull_meV_per_atom": 58, "magnetic_order": "ferromagnetic"}, "notes_on_the_results": {"notes": ["The gap of these bands, 0.86 eV, is well under HSE06's, 1.64, but HSE06 can overstate the gaps of such compounds, so either may be the nearer."]}, "run_times": {"this_property": ["r²SCAN+U single point with band energies, 5 runs (10 atoms, 400 k-points, spin-polarised): from 19 s (bands at 78 k-points) to 47 s (bands at 270 k-points) on 16 vCPUs (AMD EPYC), summing to 2.8 min.", "BoltzTraP2, band interpolation and Boltzmann transport (10 atoms, 4 bands, 605 irreducible k-points): 8 s on 4 vCPUs (Intel Xeon).", "Together these used 46 vCPU-minutes."]}}